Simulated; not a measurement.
{"material": "amorphous Sb₁₀Se₉₀", "family": "selector and phase-change alloys", "design": {"base": "Se", "second": "Sb", "second_percent": 10, "third": null, "third_percent": 0, "fourth": null, "fourth_percent": 0}, "nominal_atomic_percent": {"Sb": 10.0, "Se": 90.0}, "method": "A learned potential (a NEP) made 4 melts of about 100 atoms at 1400 K. The DFT code then cooled them on r²SCAN+rVV10's own forces, from 1200 to 300 K at 14 K/ps under 0.3 GPa, at Γ, with large-core PAW datasets, a cutoff of 300 eV, a smearing of 0.15 eV, steps of 10 fs and a loose convergence of the electrons. It then relaxed the atoms and the volume at 0 K, with its usual datasets. The load was chosen to bring six trial glasses near their measured densities when a learned potential cooled them. So fast a quench leaves more disorder than a real glass has, and the composition may really crystallise or unmix. The DFT code calculated the cells in r²SCAN+rVV10 at Γ, without spin. A cell counts as relaxed if no force is over 0.15 eV/Å. A learned potential proposes how the ions follow a strain or a field, and directions in which it slides are pinned. That can leave one cell's modulus a fifth too high. The moduli are Voigt's averages, an upper bound. Neighbours are counted within 0.4 Å of the sum of their covalent radii but not across four-membered rings, and their means are over the atoms. The mean bond length averages each kind of bond's median. The formation energy is from the elements' crystals, in the same build and at the same cutoff but on their own k-meshes, with no correction. The electrons' responses are plain r²SCAN's. ε∞ and the Born charges are by perturbation theory, on a shifted 2×2×2 mesh. The spectrum is the DFT code's, of independent electrons on a 2×2×2 mesh, with the empty bands raised by HSE06's shift. Tauc's line is fitted where α is 100,000 to 400,000 per cm. The index is at 1550 nm, from that spectrum alone. The index leaves out the defects' absorption, below the Tauc gap or under 0.25 eV in r²SCAN. From that cut up to the foot of the range of Tauc's fit, or to 0.2 eV above the cut if that is higher, ε₂ is capped by a curve of Tauc's form, (1 − cut/E)², which is scaled to meet the spectrum there, so that ε₂ falls to zero with no step. That shape is a choice. The index's standard error holds the cut and the cap still. A nearly gapless cell's index can be a fifth from the others'. In plain r²SCAN the mean gap of the cells is 1.30 eV at Γ, but 1.17 eV on the spectrum's mesh, so a gap at Γ can overstate a cell's band gap.", "check_against_measurements": "None of these values has been checked against measurements.", "density_g_per_cm3": {"mean": 4.426, "standard_error": 0.02, "cells": 4}, "youngs_modulus_gpa": null, "refractive_index": {"mean": 2.724, "standard_error": 0.026, "cells": 4}, "static_dielectric_constant": {"mean": 9.746, "standard_error": 0.201, "cells": 4}, "tauc_gap_ev": {"mean": 1.482, "standard_error": 0.057, "cells": 4}, "mean_coordination": {"mean": 2.11, "standard_error": 0.006, "cells": 4}, "mean_bond_length_angstrom": {"mean": 2.43, "standard_error": 0.002, "cells": 4}, "formation_energy_ev_per_atom": {"mean": 0.023, "standard_error": 0.005, "cells": 4}, "reuss_lower_bound_on_youngs_modulus_gpa": null, "neighbours": {"Sb": {"Se": {"number": 3.05, "median_distance_angstrom": 2.615}}, "Se": {"Sb": {"number": 0.339, "median_distance_angstrom": 2.615}, "Se": {"number": 1.667, "median_distance_angstrom": 2.355}}}, "spectrum": {"note": "Near and below the gap it includes the defect states that so fast a quench leaves. There one cell's transition can dominate, and so coarse a mesh can exaggerate it.", "photon_energy_ev": [0.5, 1.0, 1.5, 2.0, 2.5, 3.0, 3.5, 4.0, 4.5], "epsilon_2": [0.0, 0.0, 0.13, 1.483, 5.043, 7.409, 8.669, 8.999, 8.565]}, "each_cells_hse06_gap_between_levels_at_gamma_ev": [1.645, 1.952, 1.861, 1.786], "hse06_shift_of_the_spectrum_ev": 0.552, "each_cells_refractive_index": [2.726, 2.651, 2.749, 2.769], "notes_on_the_results": {"why_null": "Values of youngs_modulus_gpa and reuss_lower_bound_on_youngs_modulus_gpa that aren't known to be sound are left out.", "remarks": ["HSE06's highest filled and lowest empty levels at Γ may be a defect's.", "HSE06's shift is how much further apart it puts the six levels on each side of the gap, on average, than r²SCAN does.", "Tauc's line is fitted to the cells' mean r²SCAN spectrum of independent electrons, raised by HSE06's shift, where α is 100,000 to 400,000 cm⁻¹.", "The cells that have a spectrum have a mean density of 4.426 g/cm³.", "The index depends on the place and the shape of its cut. With a linear ramp from 0.2 eV below the cut to 0.2 eV above it, in place of the cap, it would be 2.726."]}, "run_times": ["melt and quench on a learned NEP in LAMMPS, and an anneal on PET-MAD-S 1.6, of which only 4 hot melts are used here, 6 runs (100 atoms): 789 to 1,122 s each on 4 vCPUs (AMD EPYC).", "r²SCAN+rVV10 dynamics in the DFT code, for one of a quench's four stages, 16 runs (100 atoms): 2,061 to 9,216 s each on 16 vCPUs (AMD EPYC, Intel Xeon).", "r²SCAN+rVV10 relaxation, 4 runs (100 atoms): 189 to 287 s each on 8 vCPUs (AMD EPYC).", "r²SCAN+rVV10 elastic constants in the DFT code, with the ions' moves proposed by the learned potential PET-MAD-S 1.6, 4 runs (100 atoms): 233 to 407 s each on 16 vCPUs (Intel Xeon).", "r²SCAN optical spectrum and HSE06 levels in the DFT code, 4 runs (100 atoms): 127 to 459 s each on 16 vCPUs (AMD EPYC, Intel Xeon).", "r²SCAN response to a field in the DFT code, 4 runs (100 atoms): 600 to 1,947 s each on 16 vCPUs (AMD EPYC, Intel Xeon).", "r²SCAN+rVV10 force constants in the DFT code, along moves proposed by the learned potential PET-MAD-S 1.6, 4 runs (100 atoms): 145 to 215 s each on 16 vCPUs (AMD EPYC, Intel Xeon)."]}